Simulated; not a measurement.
{"formula": "CuGa5O8", "space_group": "F-43m", "property": "Bader charges", "method": {"name": "r²SCAN, with Bader's analysis of the density", "program": "our DFT code", "known_error": "In our tests on over 100 crystals, our DFT code's and VASP's mean charges of an element differed by 0.01 e in the median, and by about 0.3 e at most, in perchlorates, where our DFT code's match a calculation with all the electrons."}, "notes": ["Sites are numbered by element in the order of the structure's list, and are given only where an element's atoms differ by 0.05 e or more.", "A Bader charge is not an oxidation state: in a salt it's usually smaller, and in an alloy it also counts how the atoms share the space.", "Our own script averages the atoms' charges, and gives any maximum of the density on a bond between two like atoms of a non-metal or metalloid to those atoms.", "Electrons between the atoms, as in an electride, count as an atom's unless the density has a maximum there.", "The remaining notes are on the crystal's structure and ground state.", "r²SCAN binds monovalent Cu in oxides too weakly against divalent Cu and the metal, by about 0.1 eV for each Cu atom in our test against measurement. So it makes Cu₂O unstable against CuO and Cu, though the real one is stable.", "r²SCAN puts Cu's and Ag's filled d levels too high, so such a compound's gap is typically 0.8 to 1.5 eV too narrow, and can close."], "structure": {"cell": {"a": 8.326}, "sites": [["Cu", "4a", 0, 0, 0], ["Ga", "4c", 0.25, 0.25, 0.25], ["Ga", "16e", 0.6284, 0.6284, 0.6284], ["O", "16e", 0.3833, 0.3833, 0.3833], ["O", "16e", 0.862, 0.862, 0.862]], "relaxed_in": "r²SCAN", "starting_structure": "a calculated one from the Alexandria database"}, "values": {"mean_charges_e": {"Cu": 0.77, "Ga": 1.96, "O": -1.32}, "charges_of_unlike_sites_e": {"Ga1": 1.92, "Ga2": 1.97}, "mean_basin_volumes_Å3": {"Cu": 12.5, "Ga": 7.5, "O": 11.8}}, "ground_state": {"method": "r²SCAN", "program": "our DFT code", "energy_above_hull_meV_per_atom": 82, "magnetic_order": "none"}, "run_times": {"this_property": ["Our DFT code, r²SCAN single point with Bader charges (14 atoms, 9×9×9 k-mesh): 19 s on 4 vCPUs (AMD EPYC)."]}}